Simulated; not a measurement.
{"formula": "Sr2CaAu4Zn3", "space_group": "P-4m2", "property": "plasma frequency and Fermi velocity", "method": {"name": "r²SCAN", "program": "The DFT code and BoltzTraP2 26.3.1", "known_error": "In our tests on 28 metals, its plasma frequencies missed the measured ones by 13% in the median and were mostly too high, most of all in the magnets Fe and FeSn, at 1.7 and 2.6 times the measured."}, "notes": ["BoltzTraP2 interpolated the bands from 594 irreducible k-points. The sums over the Fermi surface are at 300 K, without spin–orbit coupling. The plasma frequency is Drude's, unscreened. All electrons are taken to have one mean free path λ, which isn't calculated. Correlations that make electrons heavier are left out."], "structure": {"cell": {"a": 4.483, "c": 11.517}, "sites": [["Sr", "2g", 0, 0.5, 0.2773], ["Ca", "1a", 0, 0, 0], ["Au", "1c", 0.5, 0.5, 0.5], ["Au", "1d", 0, 0, 0.5], ["Au", "2g", 0, 0.5, 0.84], ["Zn", "1b", 0.5, 0.5, 0], ["Zn", "2g", 0, 0.5, 0.6171]], "relaxed_in": "r²SCAN", "starting_structure": "a calculated one from the Alexandria database"}, "values": {"plasma_frequency_eV": 4.1, "rms_fermi_velocity_1e5_m_per_s": 5.53, "resistivity_times_mean_free_path_1e-16_ohm_m2": 17.6, "lowest_plasma_frequency_eV": 3.46, "highest_plasma_frequency_eV": 4.39, "resistivity_times_mean_free_path_along_best_axis_1e-16_ohm_m2": 15.4, "resistivity_times_mean_free_path_along_worst_axis_1e-16_ohm_m2": 24.3}, "ground_state": {"method": "r²SCAN", "program": "dft", "energy_above_hull_meV_per_atom": 71, "magnetic_order": "none"}, "notes_on_the_results": {"notes": ["The plasma frequency is 4.39 eV in the ab plane and 3.46 along c, with a root mean square of 4.10. On their own k-mesh, these sums have 0.49 states per eV and atom at the Fermi level.", "The resistivity times λ is 15.4 × 10⁻¹⁶ Ω m² in the ab plane and 24.3 along c, with a harmonic mean of 17.6."]}, "run_times": {"this_property": ["r²SCAN single point with band energies (10 atoms, 196 k-points, bands at 45 k-points): 32 s on 4 vCPUs (Intel Xeon).", "r²SCAN single point with band energies, 6 runs (10 atoms, 196 k-points): from 11 s (bands at 234 k-points) to 76 s (bands at 320 k-points) on 16 vCPUs, summing to 4.0 min.", "BoltzTraP2, band interpolation and Boltzmann transport, 4 runs (10 atoms, 9 bands): from 7 s (45 irreducible k-points) to 12 s (594 irreducible k-points) on 4 vCPUs (AMD EPYC), summing to 38 s.", "Together these used 68 vCPU-minutes."]}}